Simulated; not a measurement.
{"formula": "ReI3", "space_group": "P2_1/m", "property": "point defect", "of": {"defect": "Te on I's site", "site": ["I", "4f", 0.1535, 0.5907, 0.9832]}, "method": {"name": "HSE06 supercell at one k-point, with the atoms held where r²SCAN+rVV10 left them after a search in PBEsol, and corrected for its size", "program": "VASP 6.6.1, with our DFT code for the band gap and the permittivities, and pydefect 0.10.1 for the correction"}, "notes": ["Only the nearest neighbours are listed, so longer bonds may be left out."], "caution": "Some of these results are doubtful; see the notes after them.", "structure": {"cell": {"a": 8.826, "b": 11.366, "c": 9.31, "beta": 109.68}, "sites": [["Re", "2e", 0.1743, 0.25, 0.364], ["Re", "4f", 0.1697, 0.1411, 0.1385], ["I", "2e", 0.1546, 0.25, 0.8694], ["I", "2e", 0.4613, 0.25, 0.5634], ["I", "2e", 0.8909, 0.25, 0.3932], ["I", "4f", 0.1535, 0.5907, 0.9832], ["I", "4f", 0.1719, 0.0082, 0.3868], ["I", "4f", 0.4758, 0.0899, 0.1947]], "relaxed_in": "r²SCAN+rVV10", "starting_structure": "a calculated one from the Materials Project"}, "values": {"host_band_gap_eV": 1.33, "stable_charges": [1, 0, -1], "transition_levels": [{"charges": "+1/0", "above_valence_band_eV": 0.09, "below_conduction_band_eV": 1.24}, {"charges": "0/-1", "above_valence_band_eV": 1.04, "below_conduction_band_eV": 0.3}]}, "ground_state": {"method": "r²SCAN+rVV10", "program": "our DFT code", "energy_above_hull_meV_per_atom": 0, "magnetic_order": "none"}, "notes_on_the_results": {"notes": ["Charges from +1 to −1 were calculated, in a supercell of 48 atoms whose images lie 10.5 Å apart. There, at one mean-value k-point, away from Γ, VASP relaxed eleven defect structures with PBEsol, and then, with r²SCAN+rVV10, the best at each charge that the defect held. A relaxation stops, often at its first step in the second functional, once it is predicted to gain under 4 meV more in the first or 8 meV in the second, and that gain is counted. One that runs out of steps may have up to 50 meV left. The size correction (after Kumagai and Oba) uses a static permittivity of 6.1 to 7.9 by axis. Of three sites it is on the one that is lowest at a charge of −1, by 0.13 and 0.27 eV in PBEsol. Its other charges were started only there, and on another site its levels may differ. Of the six sites that I has, only three were calculated.", "VASP then ran HSE06 on three of the defect's structures and on the perfect cell, with the atoms held. Those are the states that were stable in r²SCAN or might become so, and the hybrid hasn't tested any other charge. The valence-band top is the perfect cell's highest level, moved by r²SCAN's step from its k-point to the true top, and the gap of 1.3 eV is HSE06's by our DFT code. These values leave out spin–orbit coupling, which narrows the ground state's gap by 0.05 eV.", "As the Fermi level rises through the gap, the defect's charge goes from +1 to 0, then −1. (+1/0) lies 0.09 eV above the valence-band top and 1.24 eV below the conduction-band bottom. (0/−1) lies 1.04 eV above the valence-band top and 0.30 eV below the conduction-band bottom.", "Counting from the valence-band top, the study from r²SCAN+rVV10's energies, in the same gap, has (+1/0) at 0.11 eV; (0/−1) at 1.01 eV.", "At a charge of −1, it has 2 Re at 2.67 to 2.91 Å, where I had 2 Re at 2.75 to 2.99 Å. At a charge of 0, with one unpaired electron and 80% of the atoms' spin on one Te and two Re, it has 2 Re at 2.70 to 2.90 Å, where I had 2 Re at 2.75 to 2.99 Å. At a charge of +1, it has 2 Re at 2.78 to 2.84 Å and 2 I at 3.10 to 3.13 Å, where I had 2 Re at 2.75 to 2.99 Å, and lies 0.7 Å off the site.", "The level (+1/0) lies so near the valence-band top that the charge +1 may not be stable.", "The remaining notes are on the crystal's structure and ground state.", "At its size, the gap in r²SCAN+rVV10 is typically 20 to 40% too narrow, by our tests, and can be under half the real one."], "on_the_method": {"known_error": "Only two deep acceptors' levels were checked, which were 0.06 and 0.13 eV deeper than measured."}}, "run_times": {"this_property": ["Our DFT code, r²SCAN single point (24 atoms, 12 k-points): 35 s on 4 vCPUs (AMD EPYC).", "Our DFT code, r²SCAN single point (24 atoms, 48 k-points): 25 s on 16 vCPUs (AMD EPYC).", "Our DFT code, r²SCAN single point with band energies, 3 runs (24 atoms): from 20 s (24 k-points, bands at 4 k-points) to 80 s (36 k-points, bands at 71 k-points) on 16 vCPUs (AMD EPYC), summing to 2.1 min.", "Our DFT code, HSE06 single point with band energies (24 atoms, 8 k-points, bands at 3 k-points): 5.8 min on 32 vCPUs (AMD EPYC).", "Our DFT code, HSE06 single point (24 atoms, 8 k-points): 5.7 min on 32 vCPUs (AMD EPYC).", "Our DFT code, r²SCAN DFPT Γ-point phonons, permittivity and Born charges with their ground state (24 atoms, 36 k-points, further k-points of its own for the field's response): 5.8 min on 16 vCPUs (AMD EPYC).", "pydefect, finite-size charge corrections, 12 runs: 2 to 3 s each on 4 vCPUs, summing to 27 s.", "Its runs, timed or not, include those on the perfect crystal, and the semilocal search for the defect's structures."]}}